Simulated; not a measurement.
{"formula": "Cs2CdP2O7", "space_group": "Pnma", "property": "orbital make-up of the electronic states", "method": {"name": "r²SCAN, with Löwdin's projections of the states", "program": "our DFT code", "known_error": "In our tests on 61 crystals, our DFT code and VASP agreed within 0.05 eV on a centre and 1 point on a share nine times in ten, but another choice of orbitals often changes a share by 10 to 60% of itself, and typically moves a centre by 0.1 eV, or by 0.3 for an early metal's d and 0.7 for a metal's p."}, "notes": ["Our DFT code projects the states on free atoms' orbitals, made orthogonal by Löwdin's method, and our own script averages over energy, so counts and shares are approximate.", "A shell's centre is the mean energy of the middle 80% of its filled states, over all its element's atoms, and its marks are the means around their 10% and 90% points. Its count includes its share of the bonds, so a formally empty shell has one too.", "What a shell has below the lowest energy that is counted, as in the 2s bands of N, O and F, is left out, so its count can be short.", "In our tests against measurement (in arXiv:1505.05245 and arXiv:2007.11150), r²SCAN put the d states of Zn and Cd 1.6 to 3.2 eV too high.", "Energies are from the valence-band top, and states are counted down to −12 eV, or −17 for Cs 5p and Cd 4d. A shell may have gaps between its marks, so its centre is a mean and needn't be a level. Weight in a distant band can pull a mark far out, and the centre too.", "The shares of the highest filled and the lowest empty state are means over any states that are degenerate with them. Those within 0.3 eV can differ, since a flatter band nearby can outweigh that state.", "The empty d shell of Cs isn't projected on, so the other atoms' shares take in part of that weight.", "These states are calculated without spin–orbit coupling, which would split Cs 5p.", "The remaining notes are on the crystal's structure and ground state.", "The gap in r²SCAN is typically 20 to 30% too narrow, by our tests."], "caution": "Some of these results are doubtful; see the notes after them.", "structure": {"cell": {"a": 16.369, "b": 5.532, "c": 10.029}, "sites": [["Cs", "4c", 0.0777, 0.25, 0.1468], ["Cs", "4c", 0.3926, 0.25, 0.0331], ["Cd", "4c", 0.3094, 0.25, 0.3911], ["P", "4c", 0.0893, 0.25, 0.7659], ["P", "4c", 0.2679, 0.25, 0.7331], ["O", "4c", 0.024, 0.25, 0.6604], ["O", "4c", 0.1748, 0.25, 0.6775], ["O", "4c", 0.3204, 0.25, 0.6082], ["O", "8d", 0.0916, 0.021, 0.8502], ["O", "8d", 0.2196, 0.5219, 0.3157]], "relaxed_in": "r²SCAN", "starting_structure": "a calculated one from the Materials Project"}, "values": {"filled_shells": {"Cs 5p": {"electrons_per_atom": 6.0, "centre_eV": -6.28, "lower_mark_eV": -6.7, "upper_mark_eV": -5.3}, "Cd 4d": {"electrons_per_atom": 9.9, "centre_eV": -6.08, "lower_mark_eV": -7.1, "upper_mark_eV": -3.8}, "P 3p": {"electrons_per_atom": 1.1, "centre_eV": -4.94, "lower_mark_eV": -8.5, "upper_mark_eV": -2.2}, "O 2p": {"electrons_per_atom": 5.1, "centre_eV": -2.6, "lower_mark_eV": -6.5, "upper_mark_eV": -0.5}}, "shares_within_0.3_eV_of_the_valence_band_top_percent": {"O 2p": 97, "Cd 4d": 1, "the rest": 2}, "shares_within_0.3_eV_of_the_conduction_band_bottom_percent": {"O 2p": 4, "P 3p": 2, "the rest": 94}, "shares_of_the_highest_filled_state_percent": {"O 2p": 98, "Cd 4d": 1, "the rest": 1}, "shares_of_the_lowest_empty_state_percent": {"O 2p": 2, "P 3p": 1, "the rest": 96}}, "ground_state": {"method": "r²SCAN", "program": "our DFT code", "energy_above_hull_meV_per_atom": 0, "magnetic_order": "none"}, "notes_on_the_results": {"notes": ["The highest energy at which Cs 5p holds most of the states is −5.88 eV, with no empty range between that and the next filled states.", "The rest of the states lies in shells that aren't named, such as most elements' outer s, or in no orbital, as between the atoms. At the conduction-band bottom it is so large that the named shells are a poor description. Most metals' empty p shells aren't projected on, so their neighbours' counts and shares take in part of that weight."]}, "run_times": {"this_property": ["Our DFT code, r²SCAN single point with density of states (48 atoms, 45 k-points, 240-point k-mesh for the density of states): 2.5 min on 16 vCPUs (AMD EPYC)."]}}